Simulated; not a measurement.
{"formula": "BaNi2Sc8O15", "space_group": "Cmc2_1", "property": "electric field gradients and quadrupole couplings", "method": {"name": "r²SCAN+U (U = 2.4 eV on Ni)", "program": "our DFT code", "known_error": "In our tests on 74 crystals, none a known magnet or with a U, 83 quadrupole couplings lay typically 10% from the measured ones, but small ones can be far off, and in four salts with nearly degenerate d orbitals Fe's Mössbauer splittings were mostly 1.6 to 3 times too large."}, "notes": ["The gradients are for atoms at rest. Vzz is the tensor's principal value of largest size. A coupling is the size of eQVzz/h, for the isotope's tabulated quadrupole moment Q (Stone, IAEA, INDC(NDS)-0833, 2021). A site's number counts its element's sites in the structure's order.", "The gradient at Ni is less sure than the known error says. In our repeats of gradients over 0.3 × 10²¹ V/m² that passed our other checks, our DFT code's and VASP's sizes differed by over a quarter at 17 of 48 sites of Ni and 12 of 44 of Ir, against 4% of all others.", "The gradients are those of the magnetic state, whose order, uneven filling of the orbitals or slight distortion can give a site a gradient or an asymmetry that the structure's symmetry forbids. Where it makes a site's atoms differ, the largest is given. An NQR line leaves out the hyperfine field of that order, which would split it.", "The remaining notes are on the crystal's structure and ground state.", "In our tests on oxides of divalent Mn or Ni, the gap in r²SCAN with a U was mostly too narrow, by up to 1.8 eV.", "r²SCAN+U can choose the wrong magnetic order, or give one to a crystal that really has none."], "caution": "Some of these results are doubtful; see the notes after them.", "values": {"sites": {"Ba": {"Vzz_1e21_V_per_m2": -11.5, "asymmetry": 0.47, "isotope": "137Ba", "quadrupole_coupling_size_MHz": 65.5, "highest_NQR_line_MHz": 33.9}, "Ni": {"Vzz_1e21_V_per_m2": 0.94, "asymmetry": 0.3, "isotope": "61Ni", "quadrupole_coupling_size_MHz": 3.68, "highest_NQR_line_MHz": 1.87}, "Sc1": {"Vzz_1e21_V_per_m2": -1.66, "asymmetry": 0.71, "Vzz_axis": "along a", "isotope": "45Sc", "quadrupole_coupling_size_MHz": 8.82, "highest_NQR_line_MHz": 1.79}, "Sc2": {"Vzz_1e21_V_per_m2": 2.5, "asymmetry": 0.5, "Vzz_axis": "at 20° to its shortest bond (to O)", "isotope": "45Sc", "quadrupole_coupling_size_MHz": 13.3, "highest_NQR_line_MHz": 2.77}, "Sc3": {"Vzz_1e21_V_per_m2": 2.4, "asymmetry": 0.37, "Vzz_axis": "at 30° to its shortest bond (to O)", "isotope": "45Sc", "quadrupole_coupling_size_MHz": 12.8, "highest_NQR_line_MHz": 2.7}, "Sc4": {"Vzz_1e21_V_per_m2": 2.71, "asymmetry": 0.41, "Vzz_axis": "at 28° to its shortest bond (to O)", "isotope": "45Sc", "quadrupole_coupling_size_MHz": 14.4, "highest_NQR_line_MHz": 3.03}, "Sc5": {"Vzz_1e21_V_per_m2": 1.65, "asymmetry": 0.79, "Vzz_axis": "at 60° to its shortest bond (to O)", "isotope": "45Sc", "quadrupole_coupling_size_MHz": 8.76, "highest_NQR_line_MHz": 1.75}, "O1": {"Vzz_1e21_V_per_m2": 1.07, "asymmetry": 0.46, "isotope": "17O", "quadrupole_coupling_size_MHz": 0.665, "highest_NQR_line_MHz": 0.192}, "O2": {"Vzz_1e21_V_per_m2": -1.05, "asymmetry": 0.79, "isotope": "17O", "quadrupole_coupling_size_MHz": 0.65, "highest_NQR_line_MHz": 0.178}, "O3": {"Vzz_1e21_V_per_m2": -1.0, "asymmetry": 0.77, "isotope": "17O", "quadrupole_coupling_size_MHz": 0.616, "highest_NQR_line_MHz": 0.169}, "O4": {"Vzz_1e21_V_per_m2": 2.96, "asymmetry": 0.13, "isotope": "17O", "quadrupole_coupling_size_MHz": 1.83, "highest_NQR_line_MHz": 0.548}, "O5": {"Vzz_1e21_V_per_m2": 3.33, "asymmetry": 0.54, "isotope": "17O", "quadrupole_coupling_size_MHz": 2.06, "highest_NQR_line_MHz": 0.588}, "O6": {"Vzz_1e21_V_per_m2": 2.86, "asymmetry": 0.49, "isotope": "17O", "quadrupole_coupling_size_MHz": 1.77, "highest_NQR_line_MHz": 0.51}, "O7": {"Vzz_1e21_V_per_m2": 3.01, "asymmetry": 0.57, "isotope": "17O", "quadrupole_coupling_size_MHz": 1.86, "highest_NQR_line_MHz": 0.529}, "O8": {"Vzz_1e21_V_per_m2": 2.4, "asymmetry": 0.25, "isotope": "17O", "quadrupole_coupling_size_MHz": 1.49, "highest_NQR_line_MHz": 0.441}, "O9": {"Vzz_1e21_V_per_m2": 2.98, "asymmetry": 0.81, "isotope": "17O", "quadrupole_coupling_size_MHz": 1.85, "highest_NQR_line_MHz": 0.504}}}, "structure": {"cell": {"a": 11.98, "b": 10.741, "c": 9.735}, "sites": [["Ba", "4a", 0, 0.2249, 0.0076], ["Ni", "8b", 0.2442, 0.088, 0.1008], ["Sc", "4a", 0, 0.0645, 0.353], ["Sc", "4a", 0, 0.4386, 0.6262], ["Sc", "8b", 0.13, 0.3319, 0.3429], ["Sc", "8b", 0.1322, 0.1632, 0.637], ["Sc", "8b", 0.2365, 0.4125, 0.8744], ["O", "4a", 0, 0.1003, 0.7518], ["O", "4a", 0, 0.2468, 0.4853], ["O", "4a", 0, 0.395, 0.2236], ["O", "8b", 0.1257, 0.4819, 0.4825], ["O", "8b", 0.1283, 0.015, 0.4917], ["O", "8b", 0.1277, 0.3383, 0.7278], ["O", "8b", 0.1294, 0.1583, 0.2456], ["O", "8b", 0.2457, 0.248, 0.4874], ["O", "8b", 0.247, 0.4318, 0.2384]], "relaxed_in": "r²SCAN+U (U = 2.4 eV on Ni)", "starting_structure": "a calculated one from the Materials Project"}, "ground_state": {"method": "r²SCAN+U", "program": "our DFT code", "energy_above_hull_meV_per_atom": 13, "magnetic_order": "antiferromagnetic", "kind_of_order_is_decided_in_this_method": false}, "notes_on_the_results": {"notes": ["Where the asymmetry is near 1, Vzz's sign and axis say little.", "The remaining notes are on the crystal's structure and ground state.", "The magnetic order is undecided, since the lowest states are too close to rank with confidence.", "The gap depends on the order: in r²SCAN+U and on the same k-points, another state, with a net moment of 2.0 μB per formula unit, has a gap that is 0.12 eV narrower."]}, "run_times": {"this_property": ["Our DFT code, r²SCAN+U single point with electric field gradients (52 atoms, 72 k-points, spin-polarised): 1.9 min on 16 vCPUs (AMD EPYC)."]}}